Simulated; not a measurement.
{"formula": "Hf3Zr3Sn2", "space_group": "Pmmm", "property": "electric field gradients and quadrupole couplings", "method": {"name": "r²SCAN", "program": "dft", "known_error": "In our tests on 74 crystals, 83 quadrupole couplings of various elements lay typically 10% from the measured ones, and within 25% four times in five, though small ones can be far off."}, "notes": ["The gradients are for atoms at rest. Vzz is the tensor's principal value of largest size. A coupling is the size of eQVzz/h, for the isotope's tabulated quadrupole moment Q (Stone, IAEA, INDC(NDS)-0833, 2021). A site's number counts its element's sites in the structure's order.", "Spin–orbit coupling is left out, which can move the gradients at and beside Hf and Sn. In our tests it moved some heavy elements' by next to nothing, and Bi's in Bi₂Se₃ by over half."], "caution": "Some of these results are doubtful; see the notes after them.", "values": {"sites": {"Hf1": {"Vzz_1e21_V_per_m2": -23.5, "asymmetry": 0.14, "Vzz_axis": "along b", "isotope": "177Hf", "quadrupole_coupling_size_MHz": 1916, "highest_NQR_line_MHz": 410}, "Hf2": {"Vzz_1e21_V_per_m2": -23.1, "asymmetry": 0.06, "Vzz_axis": "along c", "isotope": "177Hf", "quadrupole_coupling_size_MHz": 1881, "highest_NQR_line_MHz": 403}, "Zr1": {"Vzz_1e21_V_per_m2": -6.72, "asymmetry": 0.24, "isotope": "91Zr", "quadrupole_coupling_size_MHz": 28.6, "highest_NQR_line_MHz": 8.48}, "Zr2": {"Vzz_1e21_V_per_m2": -7.97, "asymmetry": 0.05, "isotope": "91Zr", "quadrupole_coupling_size_MHz": 33.9, "highest_NQR_line_MHz": 10.2}, "Zr3": {"Vzz_1e21_V_per_m2": -7.25, "asymmetry": 0.19, "isotope": "91Zr", "quadrupole_coupling_size_MHz": 30.9, "highest_NQR_line_MHz": 9.19}, "Sn": {"Vzz_1e21_V_per_m2": -1.17, "asymmetry": 0.93}}}, "structure": {"cell": {"a": 4.412, "b": 4.436, "c": 8.96}, "sites": [["Hf", "1a", 0, 0, 0], ["Hf", "2r", 0, 0.5, 0.2483], ["Zr", "1c", 0, 0, 0.5], ["Zr", "1f", 0.5, 0.5, 0], ["Zr", "1h", 0.5, 0.5, 0.5], ["Sn", "2s", 0.5, 0, 0.2486]], "relaxed_in": "r²SCAN", "starting_structure": "a calculated one from the Alexandria database"}, "ground_state": {"method": "r²SCAN", "program": "dft", "energy_above_hull_meV_per_atom": 85, "magnetic_order": "none"}, "notes_on_the_results": {"notes": ["At Zr1, Zr2, Zr3 and Sn, a coarser mesh of k-points may change the gradient by up to a quarter, or by 0.04 × 10²¹ V/m² where it is small.", "Where the asymmetry is near 1, Vzz's sign and axis say little."]}, "run_times": {"this_property": ["r²SCAN single point with electric field gradients, 2 runs (8 atoms): 12 s (1,000 k-points) and 41 s (2,352 k-points) on 16 vCPUs."]}}